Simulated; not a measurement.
{"formula": "Na2CrHf2S6", "space_group": "C2/m", "property": "orbital make-up of the electronic states", "method": {"name": "r²SCAN, with Löwdin's projections of the states", "program": "our DFT code", "known_error": "In our tests on 61 crystals, our DFT code and VASP agreed within 0.05 eV on a centre and 1 point on a share nine times in ten, but another choice of orbitals often changes a share by 10 to 60% of itself, and typically moves a centre by 0.1 eV, or by 0.3 for an early metal's d and 0.7 for a metal's p."}, "notes": ["Our DFT code projects the states on free atoms' orbitals, made orthogonal by Löwdin's method, and our own script averages over energy, so counts and shares are approximate.", "A shell's centre is the mean energy of the middle 80% of its filled states, over all its element's atoms, and its marks are the means around their 10% and 90% points. Its count includes its share of the bonds, so a formally empty shell has one too.", "Energies are from the valence-band top, and states are counted down to −17 eV. A shell may have gaps between its marks, so its centre is a mean and needn't be a level. Weight in a distant band can pull a mark far out, and the centre too.", "The shares of the highest filled and the lowest empty state are means over any states that are degenerate with them. Those within 0.3 eV can differ, since a flatter band nearby can outweigh that state.", "The rest of the states lies in shells that aren't named, such as most elements' outer s, or in no orbital, as between the atoms. Most metals' empty p shells aren't projected on, so their neighbours' counts and shares take in part of that weight.", "These states are calculated without spin–orbit coupling, which would split Hf 5d.", "The remaining notes are on the crystal's structure and ground state.", "r²SCAN can choose the wrong magnetic order, or give one to a crystal that really has none.", "r²SCAN puts the magnetic metals Cr, Fe and Co too low in energy beside many of their compounds, so this crystal's energy above the hull may be too high."], "caution": "The crystal's structure or ground state is in some doubt; see the notes after the results.", "structure": {"cell": {"a": 6.323, "b": 11.081, "c": 7.015, "beta": 106.89}, "sites": [["Na", "4g", 0, 0.1627, 0], ["Cr", "2c", 0, 0, 0.5], ["Hf", "4h", 0, 0.3302, 0.5], ["S", "4i", 0.2583, 0, 0.2959], ["S", "8j", 0.2438, 0.17, 0.7168]], "relaxed_in": "r²SCAN", "starting_structure": "a calculated one from the Alexandria database"}, "values": {"filled_shells": {"Cr 3d": {"electrons_per_atom": 4.7, "centre_eV": -2.34, "lower_mark_eV": -4.9, "upper_mark_eV": -0.5}, "Hf 5d": {"electrons_per_atom": 2.6, "centre_eV": null, "lower_mark_eV": null, "upper_mark_eV": -3.1}, "S 3p": {"electrons_per_atom": 4.8, "centre_eV": -3.99, "lower_mark_eV": -5.6, "upper_mark_eV": -2.5}}, "shares_within_0.3_eV_of_the_valence_band_top_percent": {"Cr 3d": 56, "S 3p": 26, "Hf 5d": 11, "the rest": 6}, "shares_within_0.3_eV_of_the_conduction_band_bottom_percent": {"Hf 5d": 50, "Cr 3d": 24, "S 3p": 16, "the rest": 10}, "shares_of_the_highest_filled_state_percent": {"Cr 3d": 56, "S 3p": 30, "Hf 5d": 9, "the rest": 4}, "shares_of_the_lowest_empty_state_percent": {"Hf 5d": 59, "Cr 3d": 18, "S 3p": 11, "the rest": 12}}, "ground_state": {"method": "r²SCAN", "program": "our DFT code", "energy_above_hull_meV_per_atom": 7, "magnetic_order": "antiferromagnetic"}, "notes_on_the_results": {"notes": ["Part of Hf 5d lies far down, among the s bands, which pull its lower mark down to −13.2 eV, and can pull its centre too, which comes out at −5.41 eV, so neither is given as a value.", "The remaining notes are on the crystal's structure and ground state.", "Without a U, the gap in r²SCAN of a compound with moments on an open d shell can be several times too narrow."]}, "run_times": {"this_property": ["Our DFT code, r²SCAN single point with density of states (22 atoms, 80 k-points, 441-point k-mesh for the density of states, spin-polarised): 96 s on 16 vCPUs (Intel Xeon)."]}}